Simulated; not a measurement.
{"material": "amorphous Nb₅₉Ti₄₁ oxide", "family": "optical oxide films and glasses", "design": {"base": "Ti", "second": "Nb", "second_percent": 59, "third": null, "third_percent": 0, "fourth": null, "fourth_percent": 0}, "nominal_atomic_percent": {"Nb": 17.91, "O": 69.65, "Ti": 12.44}, "method": "One cell of this glass, which learned potentials quenched from the melt and DFT then relaxed. One cell's values scatter about the glass's. Springs kept the hot anions from pairing. So fast a quench leaves more disorder than a real glass has, and the composition may really crystallise or unmix. VASP then calculated the cells in r²SCAN+rVV10 at one k-point, without spin. A cell counts as relaxed if no force is over 0.15 eV/Å. A learned potential proposes how the ions follow a strain or a field, and directions in which it slides are pinned. That can leave one cell's modulus a fifth too high. The moduli are Voigt's averages, an upper bound. Neighbours are counted within 1.32 times the cation's usual distance to its three nearest anions, and their means are over the cations. The mean bond length averages each kind of bond's median. The formation energy is from the elements' crystals and molecules, whose runs had their own cutoff and k-meshes, with no correction. The electrons' responses are plain r²SCAN's. The spectrum is of independent electrons on a finer mesh, with the empty bands raised by HSE06's shift. Tauc's line is fitted where α is 30,000 to 200,000 per cm, and no gap is given where it ends well below the cells' lowest transitions. The index is at 633 nm, from ε∞ in a finite field, with that spectrum's dispersion.", "check_against_measurements": {"summary": "Against measurements on dense films and bulk glasses of oxides and oxynitrides, this method's mean error, and its root-mean-square error in a change, were: density 1% low and 5% (45 cases); Young's modulus 18% low and 21% (29 cases); index 1% high and 3% (34 cases); dielectric constant κ 3% low and 37% (76 cases); Tauc gap 13% low and 23% (31 cases, and 1 with no value). Over amorphous materials of all sorts, they were 1% high and 2% for 50 bond lengths, and 1% high and 13% for 53 coordination numbers. No formation energy or thermal conductivity was compared.", "properties": {"density": {"bar": "met", "least_change_taken_as_resolved": "12%"}, "Young's modulus": {"bar": "missed, with an error in a change of 21% (23% among films), against a bar of 11% and 64% for predicting no change", "least_change_taken_as_resolved": "26%"}, "refractive index": {"bar": "missed, with an error in a change of 4.1% among films, against a bar of 3.5% and 19% for predicting no change", "least_change_taken_as_resolved": "7%"}, "dielectric constant κ": {"bar": "missed, with an error in a change of 37% (45% among films), against a bar of 15% and 90% for predicting no change", "least_change_taken_as_resolved": "57%"}, "Tauc gap": {"bar": "missed, with an error in a change of 23%, against a bar of 9% and 39% for predicting no change", "least_change_taken_as_resolved": "26%"}, "mean bond length": {"bar": "missed, with an error in a change of 2.7% among films, against a bar of 2% and 22% for predicting no change", "least_change_taken_as_resolved": "4%"}, "mean coordination number": {"bar": "missed, with an error in a change of 13% (15% among films), against a bar of 10% and 69% for predicting no change", "least_change_taken_as_resolved": "17%"}}}, "atoms_in_the_cell": {"Nb": 18, "O": 71, "Ti": 13}, "density_g_per_cm3": 4.382, "youngs_modulus_gpa": 75.205, "mean_coordination": 5.71, "mean_bond_length_angstrom": 1.956, "formation_energy_ev_per_atom": -3.007, "static_dielectric_constant": 29.722, "refractive_index": 2.313, "tauc_gap_ev": 4.039, "bulk_modulus_gpa": 64.886, "shear_modulus_gpa": 28.774, "electronic_dielectric_constant": 5.045, "hse06_gap_between_levels_at_gamma_ev": 4.007, "failures": [], "structure_from_the_learned_potential": {"cubic_cell_side_angstrom": 10.901, "positions_angstrom": {"Nb": [[0.787, 9.873, 9.055], [8.595, 0.697, 2.426], [7.231, 5.371, 10.401], [2.745, 3.795, 7.322], [8.783, 5.264, 7.059], [5.702, 7.023, 5.952], [7.112, 2.634, 8.582], [4.774, 3.484, 4.89], [2.036, 8.342, 1.325], [0.913, 5.428, 1.874], [5.328, 8.066, 10.655], [10.569, 2.227, 7.813], [8.375, 7.969, 1.973], [5.861, 0.539, 4.026], [0.841, 6.937, 7.512], [5.054, 4.647, 1.616], [2.562, 1.823, 10.638], [8.687, 4.798, 3.156]], "O": [[0.104, 5.097, 3.788], [1.491, 2.25, 7.084], [10.39, 10.536, 10.149], [5.832, 10.606, 5.772], [7.009, 7.414, 9.923], [8.864, 1.473, 8.63], [4.321, 1.421, 4.701], [6.921, 4.712, 3.026], [0.4, 0.052, 7.556], [2.798, 3.931, 5.224], [8.85, 4.394, 5.049], [1.951, 8.57, 7.706], [10.28, 4.004, 7.702], [5.6, 9.9, 10.653], [9.273, 1.72, 0.754], [4.248, 2.758, 6.802], [6.539, 1.316, 2.253], [6.483, 2.641, 4.975], [2.606, 3.102, 9.26], [10.096, 6.49, 6.604], [6.039, 1.468, 7.728], [2.354, 6.355, 0.621], [5.188, 10.087, 3.029], [1.146, 6.111, 9.07], [8.703, 9.532, 2.833], [4.491, 3.48, 3.062], [0.835, 9.851, 4.875], [0.96, 4.378, 0.156], [6.505, 8.101, 1.67], [5.383, 6.056, 0.148], [7.884, 0.623, 4.285], [1.454, 7.165, 5.386], [3.409, 5.168, 8.446], [2.388, 5.308, 3.024], [1.517, 8.717, 10.547], [4.821, 6.279, 2.682], [10.407, 0.506, 2.774], [8.604, 6.081, 8.807], [8.821, 2.658, 3.286], [7.822, 10.628, 0.852], [2.139, 0.265, 9.752], [6.291, 4.25, 8.935], [5.047, 5.249, 5.588], [1.571, 1.499, 4.3], [6.439, 3.904, 0.662], [1.871, 10.098, 1.987], [8.134, 9.701, 9.155], [4.29, 10.43, 8.076], [3.984, 8.335, 1.184], [0.204, 2.296, 9.7], [4.252, 1.33, 0.356], [6.071, 7.962, 4.427], [10.465, 8.267, 8.528], [5.741, 7.993, 7.556], [1.544, 1.953, 1.327], [10.031, 4.374, 1.664], [3.847, 7.927, 6.046], [9.899, 1.747, 5.986], [1.439, 5.149, 6.705], [7.947, 3.378, 7.013], [3.071, 8.331, 3.502], [3.952, 7.876, 9.439], [8.835, 6.745, 3.317], [3.61, 4.06, 0.505], [2.911, 10.579, 5.994], [8.627, 3.834, 10.068], [6.914, 1.447, 10.212], [7.402, 6.28, 6.309], [9.314, 8.156, 0.286], [0.532, 7.295, 2.033], [8.141, 5.935, 0.975]], "Ti": [[1.241, 0.763, 2.701], [8.438, 2.461, 5.102], [1.275, 0.451, 5.774], [5.959, 0.613, 0.58], [4.009, 8.702, 7.791], [4.646, 0.68, 6.683], [8.801, 8.053, 9.476], [4.943, 8.043, 2.912], [10.064, 3.228, 0.069], [2.356, 8.758, 5.08], [2.522, 5.087, 10.173], [8.62, 0.267, 10.117], [1.587, 5.362, 4.728]]}}, "structure_relaxed_by_dft": {"cubic_cell_side_angstrom": 10.914, "positions_angstrom": {"Nb": [[0.819, 9.909, 9.085], [8.603, 0.718, 2.423], [7.224, 5.378, 10.4], [2.773, 3.805, 7.348], [8.797, 5.262, 7.06], [5.702, 7.043, 5.961], [7.148, 2.637, 8.609], [4.763, 3.5, 4.881], [2.056, 8.343, 1.33], [0.902, 5.425, 1.891], [5.346, 8.073, 10.649], [10.596, 2.223, 7.813], [8.385, 7.983, 1.978], [5.875, 0.531, 4.036], [0.852, 6.962, 7.527], [5.041, 4.642, 1.611], [2.569, 1.889, 10.689], [8.652, 4.797, 3.135]], "O": [[0.119, 5.053, 3.791], [1.497, 2.28, 7.089], [10.395, 10.541, 10.157], [5.843, 10.591, 5.77], [7.012, 7.406, 9.914], [8.88, 1.47, 8.64], [4.338, 1.417, 4.713], [6.879, 4.697, 3.018], [0.435, 0.072, 7.567], [2.804, 3.906, 5.237], [8.828, 4.432, 5.043], [1.943, 8.601, 7.726], [10.297, 4.009, 7.692], [5.617, 9.907, 10.664], [9.277, 1.731, 0.764], [4.275, 2.769, 6.824], [6.539, 1.326, 2.257], [6.478, 2.646, 4.987], [2.579, 3.13, 9.264], [10.114, 6.487, 6.624], [6.116, 1.452, 7.7], [2.393, 6.356, 0.644], [5.207, 10.089, 3.019], [1.182, 6.133, 9.088], [8.682, 9.566, 2.824], [4.473, 3.471, 3.055], [0.852, 9.835, 4.889], [0.961, 4.391, 0.181], [6.518, 8.099, 1.658], [5.362, 6.058, 0.128], [7.894, 0.645, 4.305], [1.419, 7.167, 5.39], [3.465, 5.173, 8.488], [2.396, 5.339, 3.043], [1.55, 8.751, 10.56], [4.829, 6.281, 2.662], [10.415, 0.519, 2.803], [8.631, 6.078, 8.828], [8.815, 2.68, 3.283], [7.833, 10.645, 0.844], [2.118, 0.329, 9.795], [6.302, 4.251, 8.939], [5.033, 5.268, 5.574], [1.592, 1.473, 4.323], [6.417, 3.9, 0.641], [1.861, 10.095, 2.007], [8.132, 9.694, 9.163], [4.284, 10.497, 8.1], [3.998, 8.347, 1.17], [0.181, 2.329, 9.713], [4.251, 1.334, 0.357], [6.08, 7.954, 4.422], [10.491, 8.286, 8.544], [5.759, 8.099, 7.53], [1.525, 1.971, 1.355], [10.029, 4.399, 1.663], [3.826, 7.88, 6.073], [9.869, 1.778, 6.016], [1.496, 5.181, 6.729], [7.951, 3.388, 7.024], [3.074, 8.298, 3.489], [3.968, 7.917, 9.416], [8.854, 6.745, 3.304], [3.585, 4.011, 0.512], [2.952, 10.521, 5.985], [8.616, 3.821, 10.072], [6.913, 1.447, 10.218], [7.371, 6.28, 6.388], [9.31, 8.141, 0.284], [0.524, 7.284, 2.006], [8.12, 5.909, 0.985]], "Ti": [[1.242, 0.757, 2.717], [8.416, 2.473, 5.117], [1.33, 0.401, 5.787], [5.963, 0.609, 0.588], [4.025, 8.757, 7.783], [4.706, 0.704, 6.706], [8.823, 8.05, 9.471], [4.957, 8.044, 2.9], [10.069, 3.241, 0.074], [2.365, 8.723, 5.079], [2.546, 5.111, 10.188], [8.619, 0.255, 10.11], [1.597, 5.343, 4.741]]}}, "run_times": ["melt and quench on the learned potential PET-MAD-S 1.6 (with VASP's single points, to correct its pressure), 6 runs (99 to 102 atoms): 5,474 to 8,962 s each on 4 vCPUs (AMD EPYC).", "r²SCAN+rVV10 relaxation in VASP, 6 runs (99 to 102 atoms): 415 to 2,727 s each on 16 vCPUs (AMD EPYC, Intel Xeon).", "r²SCAN response to a field in VASP, 4 runs (99 to 102 atoms): 1,986 to 4,565 s each on 16 vCPUs (AMD EPYC, Intel Xeon).", "r²SCAN+rVV10 force constants in VASP, 4 runs (99 to 102 atoms): 733 to 2,877 s each on 16 vCPUs (AMD EPYC, Intel Xeon).", "r²SCAN+rVV10 elastic constants in VASP, 6 runs (99 to 102 atoms): 1,219 to 2,781 s each on 16 vCPUs (AMD EPYC, Intel Xeon).", "HSE06 levels in VASP, 4 runs (99 to 102 atoms): 202 to 383 s each on 16 vCPUs (AMD EPYC, Intel Xeon).", "r²SCAN optical spectrum in VASP, 4 runs (99 to 102 atoms): 612 to 1,325 s each on 16 vCPUs (AMD EPYC, Intel Xeon)."]}